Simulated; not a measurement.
{"formula": "BaPdO3", "space_group": "R-3m", "property": "band gap", "method": {"name": "HSE06, without phonons or spin–orbit coupling, but for the values that name the coupling", "program": "dft", "known_error": "We have no test on such crystals, and in our tests on nine compounds of Pd, Pt or Ir without moments, none an oxide, fluoride or chloride, HSE06 missed the measured gap by 0.3 eV on average, either way."}, "notes": ["HSE06's band edges were sought on its k-mesh, at points where the ground state's bands lie at or near their edges, and where its own levels pointed to a narrower gap. So a place that symmetry doesn't fix is usually taken from those bands, and is only rough.", "Coordinates of k are in the reciprocal axes of the conventional cell."], "caution": "The crystal's structure or ground state is in some doubt; see the notes after the results.", "values": {"band_gap_eV": 1.98, "gap_type": "indirect", "valence_top_at": "zone-boundary point k = (0, 0, 1.5)", "conduction_bottom_at": "near k = (0.3, 0.37, 0.67)", "least_direct_gap_eV": 2.24, "least_direct_gap_at": "zone-boundary point k = (0, 0, 1.5)", "band_gap_with_spin_orbit_eV": 1.97}, "structure": {"cell": {"a": 5.758, "c": 22.634}, "sites": [["Ba", "3a", 0, 0, 0], ["Ba", "6c", 0, 0, 0.2289], ["Pd", "3b", 0, 0, 0.5], ["Pd", "6c", 0, 0, 0.3833], ["O", "9e", 0.5, 0, 0], ["O", "18h", 0.1511, 0.8489, 0.5592]], "relaxed_in": "r²SCAN", "starting_structure": "a calculated one from the Alexandria database"}, "ground_state": {"method": "r²SCAN", "program": "dft", "energy_above_hull_meV_per_atom": 57, "band_gap_eV": 0.7, "magnetic_order": "none"}, "notes_on_the_results": {"notes": ["The gap with spin–orbit coupling is HSE06's, less the 0.01 eV that the coupling takes from the gap in r²SCAN on this structure.", "The remaining notes are on the crystal's structure and ground state.", "The crystal lies 57 meV per atom above another structure of this formula, one built by analogy with a form of BaMnO₃, in space group P6_3cm."]}, "run_times": {"this_property": ["HSE06 single point with band energies (15 atoms, 108 k-points, bands at 3 k-points): 80 s on 16 vCPUs (Intel Xeon).", "r²SCAN+SOC single point with band energies (15 atoms, 108 k-points, with a search for the band edges over many further k-points): 24 s on 16 vCPUs (Intel Xeon).", "Together these used 28 vCPU-minutes.", "Of these, the runs added for a study of the band edges with spin–orbit coupling (methods run: r²SCAN+SOC) used 6.4 vCPU-minutes.", "A calculation may also rest on runs that weren't added for it."]}}